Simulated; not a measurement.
{"title": "Ga(CH₃)₃(g) → Ga(CH₃)₂* + CH₃*, at the two atoms of one dimer (bare Ge and bare Sn) on otherwise H-covered Ge(001)-2×1", "sort": "dissociative adsorption", "process": "epitaxy on Ge from the vapour, or its doping, pretreatment or contamination", "equation": "Ga(CH₃)₃(g) → Ga(CH₃)₂* + CH₃*", "surface": "H-covered Ge(001)-2×1: rows of dimers, eight to a cell. Each dangling bond bears H, except at the reacting site. The site is the two atoms of one dimer (Ge and Sn), which are bare. What it costs to uncover a site isn't counted. In the equation, * marks a group on the surface.", "molecules": ["trimethylgallium"], "series": [{"series": "dissociative adsorption, as the site's atoms change (reaction: Ga(CH₃)₃(g) → Ga(CH₃)₂* + CH₃*; crystal: Ge; face: (001)-2×1; cover of the other sites: H; site: the two atoms of one dimer)", "what_changes": "the site's atoms", "here": "at the two atoms of one dimer (bare Ge and bare Sn)"}, {"series": "dissociative adsorption, as the reaction changes (crystal: Ge; face: (001)-2×1; cover of the other sites: H; at the two atoms of one dimer (bare Ge and bare Sn))", "what_changes": "the reaction", "here": "Ga(CH₃)₃(g) → Ga(CH₃)₂* + CH₃*"}, {"series": "dissociative adsorption, as the site changes (reaction: Ga(CH₃)₃(g) → Ga(CH₃)₂* + CH₃*; crystal: Ge; face: (001)-2×1; cover of the other sites: H; site's atoms: Ge and Sn)", "what_changes": "the site", "here": "at the two atoms of one dimer (bare Ge and bare Sn)"}], "method": {"slab": "The slab has 7 atomic layers, and was built at the bulk's r²SCAN+rVV10 lattice constants. Its lowest two layers are held, as is the underside's ending of H. The top's reconstruction and cover were chosen, and weren't tested against others. For this record DFT relaxed all but the 64 held atoms of the slab's 158 (SnGe₁₁₁H₄₆), in a periodic cell of 16.00 by 16.00 Å at 90° (2.56 nm²) that is 27.5 Å high.", "dft": "Plane-wave PAW DFT in our DFT code, with a cutoff of 510 eV (around which the plane waves fade out), the single k-point (0.25, 0.25), Gaussian smearing of 0.02 eV and a dipole correction. Each gas is one molecule in a box, at the same cutoff. Structures were converged on r²SCAN+rVV10's own forces, to 0.03 eV/Å unless a doubt says otherwise, by our optimiser, in which a learned potential only chooses the next point. Each energy is then a single point with a search for lower electronic states, magnetic ones included. The values in HSE06-D3(BJ), rev-vdW-DF2 and RPBE are such single points on r²SCAN+rVV10's structures, and not those methods' own minima or saddles. RPBE has no dispersion term, so can put a state that dispersion binds, as it does a large adsorbed molecule, far too high.", "search": "Paths were searched with the potential PET-MAD (PET-MAD-S 1.6, learned from r²SCAN without spin), with D3(BJ) added. From 2 choices of reacting atoms it relaxed 103 poses with the bonds half made, tried to climb from 14 of them to saddles, and drove the bonds from 10 other starts, and found 9 paths, repeats included. The choices were of these sorts: Ga(CH₃)₂ goes to the Ge atom and CH₃ to the Sn atom; Ga(CH₃)₂ goes to the Sn atom and CH₃ to the Ge atom. 3 of the lowest paths were then tried in DFT. The record gives one that runs downhill from the gas if there is one, and otherwise the lowest, preferring those without side reactions. Each saddle has a negative curvature in DFT, and was followed down on both sides. A lower path, or another reaction altogether, may exist. Any barrier between the gas and the path's start wasn't searched for in DFT.", "clusters": "A value “on a cluster” is the slab's in HSE06-D3(BJ), plus the named method's less HSE06-D3(BJ)'s on C3H21GaGe8Sn, which is cut from each structure around the reacting atoms, with H on its 12 cut bonds. A gas is its own cluster. Those runs are our DFT code's, all-electron and scalar-relativistic, with the functionals in x2c-TZVPPall with added diffuse functions, and with no counterpoise correction. Whatever the cluster leaves out, such as most of a molecule's binding by dispersion, stays the hybrid's. As a test of the cut, the change from r²SCAN+rVV10 to HSE06-D3(BJ) in the barrier differs by 0.03 eV between cluster and slab, or 11% of that value.", "zero_point_terms": "They are harmonic, from the vibrations of 19 atoms at and around the reacting bonds, with all the others held. Each is for r²SCAN+rVV10's own states, and needn't suit a method whose value is between others.", "warnings": "The optimiser's points go through the program's interface for dynamics, which can warn of a trajectory's energy whenever the search jumps to an unrelated structure. A real change of electronic state at a given structure shows against its single point, and is then listed as a doubt."}, "known_errors": ["This sort of step missed our check against measurements. Against 3 measured activation energies of hydrides' and HCl's sticking on Si(001) and Ge(001), with zero-point terms added and the lowest of our mechanisms for each, r²SCAN+rVV10 was off by 0.33 eV on average (98% of their mean size), and too low in each. On the same structures the error was 0.26 eV (77%) in HSE06-D3(BJ), 0.21 eV (62%) in rev-vdW-DF2, 0.19 eV (57%) in RPBE. An apparent activation energy of sticking is only a rough measure of the saddle's energy from the gas.", "In 94 random steps of this kind, a second search with two to four times the tries found a path more than 0.1 eV lower, or one with no barrier, in 6, where barriers averaged 1.0 eV. Six slower ones hadn't ended, and neither search can find a mechanism that wasn't among its routes.", "On our structures, mostly of non-metals, VASP's single points repeated 133 of r²SCAN+rVV10's barriers to 0.008 eV on average (1% of their mean size), and 159 reaction energies to 0.012 eV (1%). A finer k-mesh moved such values by under 0.01 eV on average (under 1%), and by 0.17 eV at most.", "Energies are electronic ones, extrapolated to no smearing, with no zero-point, thermal or entropy terms and no spin–orbit coupling. They hold for this slab and coverage, and the slab's size wasn't varied for this case."], "doubts": ["Some of these results are doubtful; see the notes after them."], "reacting_bonds": {"site_and_mechanism": "Ga(CH₃)₂ goes to the Ge atom and CH₃ to the Sn atom", "bonds_to_form": ["Ga159–Ge11", "C160–Sn12"], "bonds_to_break": ["Ga159–C160"]}, "outcome": "One saddle was found on the path.", "values": [{"quantity": "barrier"}, {"quantity": "saddle's energy from the gas"}, {"quantity": "reverse barrier"}, {"quantity": "largest rise"}, {"quantity": "adsorption energy", "definition": "The energy of the adsorbed complex less that of the reactants apart. It's negative where the gas binds, before it reacts. Only places near the reacting sites were searched.", "eV": {"r²SCAN+rVV10": -0.7, "HSE06-D3(BJ)": -0.76, "rev-vdW-DF2": -0.52, "RPBE": 0.25, "ωB97M-V on a cluster": -0.7}, "agreement": "The slab's 3 methods with dispersion agree on the sign, and span 0.24 eV, or 34% of r²SCAN+rVV10's value. RPBE, without dispersion, has the opposite sign to r²SCAN+rVV10.", "zero_point_term_to_add_eV": {"r²SCAN+rVV10": 0.04}}, {"quantity": "reaction energy", "definition": "The energy of the path's end less that of the reactants apart. It's negative where the step releases energy. The product is the minimum in which this path ends, and may not be the lowest.", "eV": {"r²SCAN+rVV10": -1.87, "HSE06-D3(BJ)": -2.01, "rev-vdW-DF2": -1.49, "RPBE": -0.76, "ωB97M-V on a cluster": -2.0}, "agreement": "The slab's 3 methods with dispersion agree on the sign, and span 0.52 eV, or 28% of r²SCAN+rVV10's value. RPBE, without dispersion, has the same sign as r²SCAN+rVV10.", "zero_point_term_to_add_eV": {"r²SCAN+rVV10": 0.06}}, {"quantity": "reaction energy to the lowest product found", "definition": "The same equation's energy, to the lowest product of a separate search over sites and conformers, which a learned potential proposed and DFT relaxed. No path to that product was calculated. This case's series take this value. Its route or site, before it relaxed: Ga(CH₃)₂ goes to the Sn atom and CH₃ to the Ge atom. In it Ge11 is bonded to C160, Ge23, Ge27 and Sn12; Sn12 is bonded to Ge28, Ge24, Ga159 and Ge11; Ga159 is bonded to C168, C164 and Sn12; C160 is bonded to H161, H162, H163 and Ge11.", "eV": {"r²SCAN+rVV10": -1.93, "HSE06-D3(BJ)": -2.08, "rev-vdW-DF2": -1.58, "RPBE": -0.88}, "agreement": "The slab's 3 methods with dispersion agree on the sign, and span 0.50 eV, or 26% of r²SCAN+rVV10's value. RPBE, without dispersion, has the same sign as r²SCAN+rVV10."}], "states": {"about": "All of these are r²SCAN+rVV10's, unless a key names another method. An atom's number is its place in the cell, and a bonded neighbour is any atom within about 1.3 times the sum of the covalent radii, which at a saddle can be a mere contact. Energies count from the surface before the step, with any arriving gas far away. An imaginary wavenumber is from DFT's curvature along a direction that the optimiser's model gave, so its size is a lower limit. Bader's charges are left out where their basins were doubtful, and on a slab with covalent bonds between like atoms, where their signs can mislead. Löwdin's are on another scale, and are too positive by the electrons that their orbitals miss, as their mean shows. A slab's gap and edges are those of the whole thin slab at its k-points, surface states and underside included, so they aren't the material's own. Those points omit Γ, so they can overstate even the slab's gap, and serve only to compare states. Where a molecule has no bound empty level, its LUMO is a state of its box. The dipole is the whole cell's, and is positive where its positive end is on top.", "in_order": [{"state": "the surface before the step", "is": "a minimum", "bonded_neighbours_Å": {"Ge11": "Ge23 2.43, Ge27 2.43, Sn12 2.73", "Sn12": "Ge28 2.71, Ge24 2.71, Ge11 2.73"}, "loewdin_charges_e": {"Ge11": 0.16, "Sn12": 0.08, "mean of all atoms": 0.03}, "gap_eV": {"r²SCAN+rVV10": 1.05, "HSE06-D3(BJ)": 1.43}, "band_edges_from_the_vacuum_eV": {"r²SCAN+rVV10": {"highest_filled": -5.06, "lowest_empty": -4.02}, "HSE06-D3(BJ)": {"highest_filled": -5.22, "lowest_empty": -3.79}}, "dipole_e_Å": 0.17}, {"state": "the arriving gas", "is": "a molecule of GaC₃H₉", "lengths_Å": {"Ga159–C160": 1.96}, "bonded_neighbours_Å": {"Ga159": "C164 1.96, C160 1.96, C168 1.96", "C160": "H162 1.09, H163 1.09, H161 1.09, Ga159 1.96"}, "loewdin_charges_e": {"Ga159": 0.96, "C160": -0.8, "mean of all atoms": 0.03}, "homo_lumo_gap_eV": {"r²SCAN+rVV10": 5.45, "HSE06-D3(BJ)": 6.18}}, {"state": "the adsorbed complex", "is": "a minimum off the path, the lowest that was found with the gas whole, which may lie at another site", "energy_eV": -0.7, "lengths_Å": {"Ga159–C160": 1.99, "Ga159–Ge11": 2.66, "C164–Ge11": 3.51}, "bonded_neighbours_Å": {"Ge11": "Ge23 2.50, Ge27 2.50, Ga159 2.66, Sn12 2.68", "Ga159": "C168 1.98, C160 1.99, C164 1.99, Ge11 2.66", "C160": "H163 1.09, H162 1.09, H161 1.09, Ga159 1.99", "C164": "H166 1.09, H167 1.09, H165 1.09, Ga159 1.99"}, "loewdin_charges_e": {"Ge11": -0.05, "Ga159": 0.68, "C160": -0.76, "C164": -0.76, "mean of all atoms": 0.03}, "gap_eV": {"r²SCAN+rVV10": 1.04, "HSE06-D3(BJ)": 1.41}, "dipole_e_Å": -0.13}, {"state": "the path's start", "is": "a minimum", "energy_eV": -0.65, "lengths_Å": {"Ga159–Ge11": 2.71, "C160–Sn12": 2.98, "Ga159–C160": 2.02}}, {"state": "the saddle", "is": "a saddle", "energy_eV": -0.46, "lengths_Å": {"Ga159–Ge11": 2.6, "C160–Sn12": 2.57, "Ga159–C160": 2.23}, "angles_deg": {"C160–Ga159–Ge11": 85, "Ga159–C160–Sn12": 106}, "imaginary_wavenumber_per_cm": 425, "bonded_neighbours_Å": {"Ge11": "Ge27 2.47, Ge23 2.47, Ga159 2.60, Sn12 2.70", "Sn12": "C160 2.57, Ge24 2.61, Ge28 2.61, Ge11 2.70", "Ga159": "C168 1.97, C164 1.97, C160 2.23, Ge11 2.60", "C160": "H163 1.08, H161 1.09, H162 1.09, Ga159 2.23, Sn12 2.57"}, "loewdin_charges_e": {"Ge11": -0.15, "Sn12": 0.45, "Ga159": 0.68, "C160": -0.72, "mean of all atoms": 0.03}, "gap_eV": {"r²SCAN+rVV10": 1.77, "HSE06-D3(BJ)": 2.15}, "dipole_e_Å": 0.25}, {"state": "the path's end", "is": "a minimum", "energy_eV": -1.87, "lengths_Å": {"Ga159–Ge11": 2.44, "C160–Sn12": 2.16, "Ga159–C160": 5.14}, "bonded_neighbours_Å": {"Ge11": "Ga159 2.44, Ge23 2.46, Ge27 2.46, Sn12 2.70", "Sn12": "C160 2.16, Ge24 2.62, Ge28 2.63, Ge11 2.70", "Ga159": "C168 1.96, C164 1.96, Ge11 2.44", "C160": "H162 1.09, H161 1.09, H163 1.09, Sn12 2.16"}, "loewdin_charges_e": {"Ge11": -0.17, "Sn12": 0.53, "Ga159": 0.7, "C160": -0.72, "mean of all atoms": 0.03}, "gap_eV": {"r²SCAN+rVV10": 1.77, "HSE06-D3(BJ)": 2.16}, "dipole_e_Å": 0.51}]}, "structures": {"about": "Positions in Å of the reacting groups and the atoms that hold them, with the vacuum along +z. The slab is periodic in its plane, so two bonded atoms may be printed a cell apart. The minima and saddles are r²SCAN+rVV10's.", "the path's start": "Ge11 8.33 8.00 15.70; Sn12 10.96 8.00 15.19; Ge23 8.08 6.07 14.13; Ge24 11.94 5.87 14.06; Ge27 8.08 9.93 14.13; Ge28 11.94 10.13 14.06; Ga159 8.80 8.00 18.36; C160 10.81 8.00 18.16; H161 11.14 7.09 17.63; H162 11.13 8.91 17.64; H163 11.35 8.00 19.11; C164 8.02 6.28 18.94; H165 7.99 6.25 20.04; H166 6.99 6.15 18.58; H167 8.61 5.43 18.60; C168 8.02 9.71 18.95; H169 6.99 9.83 18.61; H170 8.01 9.75 20.04; H171 8.60 10.57 18.59", "the saddle": "Ge11 8.41 8.00 15.60; Sn12 11.10 8.00 15.33; Ge23 8.09 6.05 14.12; Ge24 11.94 5.88 14.07; Ge27 8.09 9.95 14.12; Ge28 11.94 10.13 14.07; Ga159 8.57 8.00 18.20; C160 10.77 7.99 17.87; H161 10.57 7.03 17.41; H162 10.58 8.95 17.42; H163 11.57 7.98 18.61; C164 8.01 6.25 18.92; H165 8.01 6.29 20.01; H166 7.00 6.01 18.58; H167 8.68 5.45 18.60; C168 8.04 9.75 18.92; H169 7.02 9.99 18.63; H170 8.09 9.72 20.01; H171 8.69 10.55 18.57", "the path's end": "Ge11 8.52 8.00 15.49; Sn12 11.21 8.00 15.58; Ge23 8.12 6.03 14.07; Ge24 11.90 5.95 14.09; Ge27 8.12 9.97 14.07; Ge28 11.90 10.05 14.09; Ga159 6.87 8.00 17.29; C160 12.01 7.99 17.59; H161 11.68 7.08 18.10; H162 11.64 8.87 18.13; H163 13.09 8.02 17.55; C164 6.24 6.26 17.92; H165 5.38 6.36 18.58; H166 5.95 5.64 17.07; H167 7.04 5.73 18.45; C168 6.23 9.74 17.92; H169 6.00 10.38 17.07; H170 5.34 9.63 18.53; H171 7.01 10.24 18.50"}, "notes_on_the_results": {"doubts": ["Another proposed path, which might be lower, came to nothing in DFT. It reacted in another way first.", "One of the potential's lowest adsorbed complexes reacted as DFT relaxed it, by this step or another, so there may be a way with no barrier, or a deeper well before the saddle."]}, "run_times": ["relaxations with the learned potential PET-MAD and D3(BJ) (158 atoms): 48 s on 8 vCPUs (AMD EPYC).", "r²SCAN+rVV10 relaxation in our DFT code, with the learned potential PET-MAD choosing the steps, 8 runs (158 to 171 atoms): 99 to 1,833 s each on 16 vCPUs (AMD EPYC, Intel Xeon).", "r²SCAN+rVV10 single point in our DFT code, with a search for lower electronic states, 11 runs (158 to 171 atoms): 179 to 1,313 s each on 16 vCPUs (AMD EPYC, AMD EPYC 9755, Intel Xeon).", "search for the step's paths with the learned potential PET-MAD and D3(BJ) (171 atoms): 3,026 s on 16 vCPUs (AMD EPYC).", "r²SCAN+rVV10 relaxation of a molecule in our DFT code, with the learned potential PET-MAD choosing the steps (13 atoms): 19 s on 8 vCPUs (AMD EPYC).", "r²SCAN+rVV10 single point of a molecule in our DFT code, with a search for lower electronic states (13 atoms): 30 s on 8 vCPUs (AMD EPYC).", "r²SCAN+rVV10 search for saddles and their ends in our DFT code, with the learned potential PET-MAD choosing the steps (171 atoms): 12,908 s on 16 vCPUs (AMD EPYC).", "rev-vdW-DF2 single point of a molecule in our DFT code, with a search for lower electronic states (13 atoms): 15 s on 8 vCPUs (AMD EPYC).", "RPBE single point of a molecule in our DFT code, with a search for lower electronic states (13 atoms): 14 s on 8 vCPUs (AMD EPYC).", "HSE06-D3(BJ) single point of a molecule in our DFT code, with a search for lower electronic states (13 atoms): 25 s on 8 vCPUs (AMD EPYC).", "rev-vdW-DF2 single point in our DFT code, with a search for lower electronic states, 2 runs (158 to 171 atoms): 226 to 657 s each on 16 vCPUs (AMD EPYC, Intel Xeon).", "RPBE single point in our DFT code, with a search for lower electronic states, 2 runs (158 to 171 atoms): 201 to 321 s each on 16 vCPUs (AMD EPYC, Intel Xeon).", "HSE06-D3(BJ) single point in our DFT code, with a search for lower electronic states, 2 runs (158 to 171 atoms): 40 to 46 s each on one H100.", "rev-vdW-DF2 single points on 3 structures in our DFT code, with a search for lower electronic states (171 atoms): 1,124 s on 16 vCPUs (Intel Xeon).", "RPBE single points on 3 structures in our DFT code, with a search for lower electronic states (171 atoms): 531 s on 16 vCPUs (AMD EPYC).", "HSE06-D3(BJ) single points on 3 structures in our DFT code, with a search for lower electronic states (171 atoms): 136 s on one H100.", "r²SCAN+rVV10 force constants by finite differences in our DFT code, 4 runs (158 to 171 atoms): 1,089 to 9,238 s each on 16 vCPUs (AMD EPYC, Intel Xeon).", "r²SCAN+rVV10 force constants by finite differences in our DFT code (13 atoms): 217 s on 8 vCPUs (AMD EPYC).", "search for the lowest product with the learned potential PET-MAD and D3(BJ) (171 atoms): 613 s on 16 vCPUs (AMD EPYC).", "ωB97M-V single point in our DFT code, with a search for lower electronic states (171 atoms): 136 s on one H100.", "single points of a molecule or a capped cluster in HSE06-D3(BJ), ωB97M-V, r²SCAN+rVV10, in a triple-zeta basis, in our DFT code, 2 runs (13 to 21 atoms): 9 to 44 s each on 8 vCPUs (AMD EPYC, AMD EPYC 9755).", "single points of a molecule or a capped cluster in HSE06-D3(BJ), ωB97M-V, r²SCAN+rVV10, in a triple-zeta basis, in our DFT code, 3 runs (34 atoms): 57 to 119 s each on 16 vCPUs (AMD EPYC, Intel Xeon)."]}